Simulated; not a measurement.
{"formula": "ScRuPdSn", "space_group": "F-43m", "property": "relaxed structure and formation energy", "method": {"name": "r²SCAN", "program": "dft", "known_error": "On alloys and other crystals with few anions or none in our tests, it missed measured formation enthalpies by 0.05 eV per atom and volumes by 1.5% on average. Its competing phases and elements may have used any of our builds. Put on one zero, their energies agreed within 0.13 meV per atom in nine of ten, but about one magnetic run in fifty ended in another state."}, "notes": ["A learned potential took the relaxation's first steps, and DFT finished it. No distortion of lower symmetry was looked for, except any that an order of spins or orbitals brings, so the crystal may be unstable against one.", "The values with spin–orbit coupling rest on a further run, with no atom moved and the spins started along c. All the others leave it out.", "The hull is built from a list of measured and predicted phases of these elements, in the same method. Most of those were relaxed by a learned potential and then loosely by DFT, which in a few left the potential's cell as it was.", "In our tests the cohesive energies of 22 transition metals missed by 0.4 eV per atom on average, and a compound carries its elements' errors in proportion.", "The states at the Fermi level are averaged over about 0.1 eV.", "Our list of phases has no other structure of this formula, so none was compared.", "r²SCAN puts grey tin, the reference for Sn, about 0.1 eV per atom too far below white tin, the metal (against the real difference in Mehl et al., arXiv:2010.07168). So a metal's formation energy can be about 0.1 eV too high for each Sn atom, as our fit to measured intermetallics also finds, with a wide scatter. That changes its energy above the hull only where elemental Sn is a competing phase."], "caution": "Some of these results are doubtful; see the notes after them.", "values": {"formation_energy_eV_per_atom": -0.654, "energy_above_hull_meV_per_atom": 57, "cohesive_energy_eV_per_atom": 5.08, "band_gap_eV": 0.0, "states_at_fermi_level_per_eV_per_atom": 0.74, "unenhanced_sommerfeld_coefficient_mJ_per_K2_per_mol_of_atoms": 1.74, "density_g_per_cm3": 9.18, "volume_Å3_per_atom": 16.78, "magnetic_order": "ferromagnetic", "kind_of_order_is_decided_in_this_method": false, "net_moment_μB_per_formula_unit": 0.15, "formation_energy_with_spin_orbit_eV_per_atom": -0.65, "band_gap_with_spin_orbit_eV": 0.0, "dimensions_of_bonding": 3, "is_polar": false, "nearest_neighbours_Å": {"Ru–Sn": 2.79, "Sc–Pd": 2.79, "Sc–Ru": 2.79}, "neighbours": {"Sc": "4 Ru at 2.79 Å, 4 Pd at 2.79 Å and 6 Sn at 3.23 Å", "Ru": "4 Sn at 2.79 Å, 4 Sc at 2.79 Å and 6 Pd at 3.23 Å", "Pd": "4 Sc at 2.79 Å, 4 Sn at 2.79 Å and 6 Ru at 3.23 Å", "Sn": "4 Ru at 2.79 Å, 4 Pd at 2.79 Å and 6 Sc at 3.23 Å"}, "lowest_mixture_of_other_formulas": [{"formula": "ScPd2Sn", "space_group": "Fm-3m", "share_of_atoms": 0.5, "formation_energy_eV_per_atom": -0.888, "structure_is_from": "the Materials Project"}, {"formula": "ScRu2Sn", "space_group": "Fm-3m", "share_of_atoms": 0.5, "formation_energy_eV_per_atom": -0.535, "structure_is_from": "the Materials Project"}], "energy_above_that_mixture_meV_per_atom": 57}, "structure": {"cell": {"a": 6.451}, "sites": [["Sc", "4a", 0, 0, 0], ["Ru", "4c", 0.25, 0.25, 0.25], ["Pd", "4d", 0.75, 0.75, 0.75], ["Sn", "4b", 0.5, 0.5, 0.5]], "relaxed_in": "r²SCAN", "before_relaxation": {"source": "a calculated one from the Open Quantum Materials Database", "space_group": "F-43m", "cell": {"a": 6.496}, "sites": [["Sc", "4a", 0, 0, 0], ["Ru", "4c", 0.25, 0.25, 0.25], ["Pd", "4d", 0.75, 0.75, 0.75], ["Sn", "4b", 0.5, 0.5, 0.5]]}}, "notes_on_the_results": {"notes": ["In a separate calculation of its elastic constants at 0 K, a strain lowered the structure's energy, so it came out mechanically unstable. These values are for it undistorted.", "The formation energy is relative to hcp Sc (ferromagnetic in r²SCAN, unlike the real metal; the moments lower that metal by about 40 meV per Sc atom), hcp Ru, fcc Pd (ferromagnetic in r²SCAN, unlike the real metal; the moments lower that metal by about 10 meV per Pd atom) and grey Sn.", "The magnetic order is undecided, since the lowest states are too close to rank with confidence. DFT often gives a metal weak moments that the real one lacks, so this one's may not be real.", "Its states at the Fermi level have no value with spin–orbit coupling, since the ground state and the further runs with it and without it don't all have the same net moment, which may or may not be the coupling's doing."]}, "run_times": {"relaxation_and_ground_state": ["The learned potential PET-MAD, first guess at the structure, which DFT may not use (4 atoms): 11 s on 4 vCPUs (AMD EPYC).", "r²SCAN single point, 8 runs: from 6 s (4 atoms, 5×5×5 k-mesh, spin-polarised) to 35 s (8 atoms, 432 k-points, spin-polarised, light settings) on 4 vCPUs (AMD EPYC), summing to 1.9 min.", "r²SCAN relaxation, 2 runs (4 atoms): 10 s (8×8×8 k-mesh, 4 steps) and 18 s (15×15×15 k-mesh, 3 steps) on 4 vCPUs (AMD EPYC).", "r²SCAN relaxation (4 atoms, 15×15×15 k-mesh, spin-polarised, 4 steps): 14 s on 16 vCPUs (AMD EPYC).", "r²SCAN single point with band energies (4 atoms, 15×15×15 k-mesh, bands at 132 k-points, spin-polarised): 43 s on 4 vCPUs (AMD EPYC).", "r²SCAN single point with density of states (4 atoms, 13×13×13 k-mesh, spin-polarised): 26 s on 4 vCPUs (AMD EPYC).", "r²SCAN+SOC single point with density of states (4 atoms, 13×13×13 k-mesh): 40 s on 16 vCPUs (AMD EPYC).", "Together these used 29 vCPU-minutes."]}}